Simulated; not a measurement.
{"series": "added O, on bare Au(111)", "what_changes": "the coverage", "about": "These values are gathered from the members' own records, and the series may have further members that aren't given here. A pair of members is compared in the methods that have both. The methods disagree on it if two put it in opposite orders, each by more than any stated margin, and it's otherwise too close to tell if one is within that margin. Signs are counted likewise. A percentage is null where the mean size is within the margin. Agreement between methods doesn't show that they're right.", "quantities": [{"quantity": "the mean energy of 1/2 O₂(g) → O(surface), in eV", "methods_and_checks": ["r²SCAN+rVV10, on the lowest structures that a search on learned potentials and DFT's relaxations found. A mean or a change counts from the starting surface. RPBE and rev-vdW-DF2 are single points on the r²SCAN+rVV10 structures and lattice, and of those only rev-vdW-DF2 has dispersion. The cell keeps the untreated lattice, so a modified layer can be strained. Energies have no zero-point, thermal or spin–orbit terms, and none is a barrier. Against measurements, r²SCAN+rVV10 overbound atoms on metals by a mean 12% of their bonds (28% for halogens), where RPBE erred by 5%, and its shifts of levels were off by 38%. Both missed our marks."], "members": [{"member": "1.1 per nm², or 1/12 for each (1×1) cell of the unreconstructed face", "note": "The added atoms lie on the surface, and break none of its back bonds.", "r²SCAN+rVV10": -0.2, "RPBE": 0.4, "rev-vdW-DF2": -0.13}, {"member": "3.4 per nm², or 1/4 for each (1×1) cell of the unreconstructed face", "note": "Back bonds broken in the cell: 6. Added atoms that lie beneath a neighbour: 0. Atoms other than H, N, O, S and halogens that lie over 1.2 Å from the starting places that they best match: 2 Au (up to 1.3 Å).", "r²SCAN+rVV10": -0.13, "RPBE": 0.26, "rev-vdW-DF2": -0.11}, {"member": "4.6 per nm², or 1/3 for each (1×1) cell of the unreconstructed face", "note": "Back bonds broken in the cell: 3. Added atoms that lie beneath a neighbour: 1.", "r²SCAN+rVV10": -0.14, "RPBE": 0.37, "rev-vdW-DF2": -0.08}, {"member": "6.9 per nm², or 1/2 for each (1×1) cell of the unreconstructed face", "note": "Back bonds broken in the cell: 10. Added atoms that lie beneath a neighbour: 0. Atoms other than H, N, O, S and halogens that lie over 1.2 Å from the starting places that they best match: 2 Au (up to 1.5 Å; 2 lifted by over 1.5 Å, and at most 1.5).", "r²SCAN+rVV10": -0.19, "RPBE": 0.25, "rev-vdW-DF2": -0.17}, {"member": "10.3 per nm², or 3/4 for each (1×1) cell of the unreconstructed face", "note": "Back bonds broken in the cell: 34. Added atoms that lie beneath a neighbour: 2. Atoms other than H, N, O, S and halogens that lie over 1.2 Å from the starting places that they best match: 10 Au (up to 2.5 Å; 4 lifted by over 1.5 Å, and at most 2.2). With so many moved, another matching of the atoms could give far fewer broken and new bonds. New bonds among the surface's own atoms: 4 Au–Au.", "r²SCAN+rVV10": -0.18, "RPBE": 0.19, "rev-vdW-DF2": -0.17}, {"member": "13.7 per nm², or 1 for each (1×1) cell of the unreconstructed face", "note": "Back bonds broken in the cell: 25. Added atoms that lie beneath a neighbour: 2. Atoms other than H, N, O, S and halogens that lie over 1.2 Å from the starting places that they best match: 7 Au (up to 2.3 Å; 4 lifted by over 1.5 Å, and at most 2.1). New bonds among the surface's own atoms: 4 Au–Au.", "r²SCAN+rVV10": -0.14, "RPBE": 0.28, "rev-vdW-DF2": -0.12}, {"member": "20.6 per nm², or 3/2 for each (1×1) cell of the unreconstructed face", "note": "Back bonds broken in the cell: 45. Added atoms that lie beneath a neighbour: 15. Atoms other than H, N, O, S and halogens that lie over 1.2 Å from the starting places that they best match: 8 Au (up to 3.3 Å; 4 lifted by over 1.5 Å, and at most 2.9). With so many moved, another matching of the atoms could give far fewer broken and new bonds. New bonds among the surface's own atoms: 1 Au–Au.", "r²SCAN+rVV10": -0.18, "RPBE": 0.25, "rev-vdW-DF2": -0.17}, {"member": "27.5 per nm², or 2 for each (1×1) cell of the unreconstructed face", "note": "Back bonds broken in the cell: 50. Added atoms that lie beneath a neighbour: 20. Atoms other than H, N, O, S and halogens that lie over 1.2 Å from the starting places that they best match: 16 Au (up to 3.8 Å; 8 lifted by over 1.5 Å, and at most 3.7). With so many moved, another matching of the atoms could give far fewer broken and new bonds.", "r²SCAN+rVV10": -0.14, "RPBE": 0.26, "rev-vdW-DF2": -0.13}], "agreement": {"margin": 0.03, "all methods": {"on_each_member's_sign": {"agree": 0, "disagree": 8}, "on_each_pair's_order": {"agree": 6, "disagree": 3, "too_close_to_tell": 19}}, "RPBE against r²SCAN+rVV10": {"on_each_member's_sign": {"agree": 0, "disagree": 8}, "on_each_pair's_order": {"agree": 6, "disagree": 3, "too_close_to_tell": 19}, "mean_difference": 0.445, "mean_absolute_difference_as_percent_of_the_mean_size": 273.8, "mean_absolute_difference_in_changes_between_members_as_percent_of_their_mean_size": 260.0}, "rev-vdW-DF2 against r²SCAN+rVV10": {"on_each_member's_sign": {"agree": 8, "disagree": 0}, "on_each_pair's_order": {"agree": 13, "disagree": 0, "too_close_to_tell": 15}, "mean_difference": 0.0275, "mean_absolute_difference_as_percent_of_the_mean_size": 16.9, "mean_absolute_difference_in_changes_between_members_as_percent_of_their_mean_size": 77.8}}}, {"quantity": "the change of the work function, in eV", "methods_and_checks": [{"for": ["1.1 per nm², or 1/12 for each (1×1) cell of the unreconstructed face"], "about": "r²SCAN+rVV10, on the lowest structures that a search on learned potentials and DFT's relaxations found. A mean or a change counts from the starting surface. RPBE and rev-vdW-DF2 are single points on the r²SCAN+rVV10 structures and lattice, and of those only rev-vdW-DF2 has dispersion. The cell keeps the untreated lattice, so a modified layer can be strained. Energies have no zero-point, thermal or spin–orbit terms, and none is a barrier. Against measurements, r²SCAN+rVV10 overbound atoms on metals by a mean 12% of their bonds (28% for halogens), where RPBE erred by 5%, and its shifts of levels were off by 38%. Both missed our marks."}, {"for": ["3.4 per nm², or 1/4 for each (1×1) cell of the unreconstructed face", "4.6 per nm², or 1/3 for each (1×1) cell of the unreconstructed face", "6.9 per nm², or 1/2 for each (1×1) cell of the unreconstructed face", "10.3 per nm², or 3/4 for each (1×1) cell of the unreconstructed face", "13.7 per nm², or 1 for each (1×1) cell of the unreconstructed face", "20.6 per nm², or 3/2 for each (1×1) cell of the unreconstructed face", "27.5 per nm², or 2 for each (1×1) cell of the unreconstructed face"], "about": "r²SCAN+rVV10, on the lowest structures that a search on learned potentials and DFT's relaxations found. A mean or a change counts from the starting surface. RPBE and rev-vdW-DF2 are single points on the r²SCAN+rVV10 structures and lattice, and of those only rev-vdW-DF2 has dispersion. The cell keeps the untreated lattice, so a modified layer can be strained. Energies have no zero-point, thermal or spin–orbit terms, and none is a barrier. Against measurements, r²SCAN+rVV10 overbound atoms on metals by a mean 12% of their bonds (28% for halogens), where RPBE erred by 5%, and its shifts of levels were off by 38%. Both missed our marks. A rebuilt layer's shift of levels depends on the structure that its search ended in, which all the methods share. In 76 such layers a second search moved it by a mean 22% (0.24 eV) in r²SCAN+rVV10, and by up to 2 eV, with a change of sign. It moved 78 plain overlayers' shifts by a mean 4%, and seven of those by 0.05 to 0.5 eV."}], "members": [{"member": "1.1 per nm², or 1/12 for each (1×1) cell of the unreconstructed face", "r²SCAN+rVV10": 0.21, "RPBE": 0.19, "rev-vdW-DF2": 0.19}, {"member": "3.4 per nm², or 1/4 for each (1×1) cell of the unreconstructed face", "r²SCAN+rVV10": 0.45, "RPBE": 0.41, "rev-vdW-DF2": 0.39}, {"member": "4.6 per nm², or 1/3 for each (1×1) cell of the unreconstructed face", "r²SCAN+rVV10": 0.57, "RPBE": 0.52, "rev-vdW-DF2": 0.5}, {"member": "6.9 per nm², or 1/2 for each (1×1) cell of the unreconstructed face", "r²SCAN+rVV10": 1.21, "RPBE": 1.1, "rev-vdW-DF2": 1.06}, {"member": "10.3 per nm², or 3/4 for each (1×1) cell of the unreconstructed face", "r²SCAN+rVV10": 0.66, "RPBE": 0.57, "rev-vdW-DF2": 0.54}, {"member": "13.7 per nm², or 1 for each (1×1) cell of the unreconstructed face", "r²SCAN+rVV10": 1.09, "RPBE": 0.95, "rev-vdW-DF2": 0.9}, {"member": "20.6 per nm², or 3/2 for each (1×1) cell of the unreconstructed face", "r²SCAN+rVV10": 1.7, "RPBE": 1.53, "rev-vdW-DF2": 1.47}, {"member": "27.5 per nm², or 2 for each (1×1) cell of the unreconstructed face", "r²SCAN+rVV10": 1.49, "RPBE": 1.43, "rev-vdW-DF2": 1.39}], "agreement": {"margin": 0.03, "all methods": {"on_each_member's_sign": {"agree": 8, "disagree": 0}, "on_each_pair's_order": {"agree": 28, "disagree": 0}}, "RPBE against r²SCAN+rVV10": {"on_each_member's_sign": {"agree": 8, "disagree": 0}, "on_each_pair's_order": {"agree": 28, "disagree": 0}, "mean_difference": -0.085, "mean_absolute_difference_as_percent_of_the_mean_size": 9.2, "mean_absolute_difference_in_changes_between_members_as_percent_of_their_mean_size": 9.8}, "rev-vdW-DF2 against r²SCAN+rVV10": {"on_each_member's_sign": {"agree": 8, "disagree": 0}, "on_each_pair's_order": {"agree": 28, "disagree": 0}, "mean_difference": -0.117, "mean_absolute_difference_as_percent_of_the_mean_size": 12.7, "mean_absolute_difference_in_changes_between_members_as_percent_of_their_mean_size": 13.2}}}, {"quantity": "the energy to take off Au(g), in eV", "methods_and_checks": ["r²SCAN+rVV10. Each value is one local removal from the lowest structure that a search found, with ligands from within 5 Å. What stays behind was only relaxed, so a value is an upper bound, and can jump by several eV between members with the atom that was within reach and how well its hole heals. All the methods share those structures, so their agreement doesn't make such a jump a trend in etching. None has been checked against a measurement. RPBE and rev-vdW-DF2 are single points on the r²SCAN+rVV10 structures and lattice, and of those only rev-vdW-DF2 has dispersion. The cell keeps the untreated lattice, so a modified layer can be strained. Energies have no zero-point, thermal or spin–orbit terms, and none is a barrier."], "members": [{"member": "1.1 per nm², or 1/12 for each (1×1) cell of the unreconstructed face", "note": "Bonds cut: 7 Au–Au and 1 Au–O.", "r²SCAN+rVV10": 4.81, "RPBE": 3.04, "rev-vdW-DF2": 4.21}, {"member": "3.4 per nm², or 1/4 for each (1×1) cell of the unreconstructed face", "note": "Bonds cut: 7 Au–Au and 1 Au–O.", "r²SCAN+rVV10": 3.96, "RPBE": 2.82, "rev-vdW-DF2": 3.54}, {"member": "4.6 per nm², or 1/3 for each (1×1) cell of the unreconstructed face", "note": "Bonds cut: 4 Au–Au and 2 Au–O.", "r²SCAN+rVV10": 4.04, "RPBE": 2.46, "rev-vdW-DF2": 3.47}, {"member": "6.9 per nm², or 1/2 for each (1×1) cell of the unreconstructed face", "note": "Bonds cut: 9 Au–Au and 1 Au–O.", "r²SCAN+rVV10": 4.38, "RPBE": 3.02, "rev-vdW-DF2": 3.92}, {"member": "10.3 per nm², or 3/4 for each (1×1) cell of the unreconstructed face", "note": "Bonds cut: 3 Au–Au and 2 Au–O.", "r²SCAN+rVV10": 4.05, "RPBE": 2.58, "rev-vdW-DF2": 3.55}, {"member": "13.7 per nm², or 1 for each (1×1) cell of the unreconstructed face", "note": "Bonds cut: 8 Au–Au and 2 Au–O.", "r²SCAN+rVV10": 4.5, "RPBE": 2.74, "rev-vdW-DF2": 3.94}, {"member": "20.6 per nm², or 3/2 for each (1×1) cell of the unreconstructed face", "note": "Bonds cut: 3 Au–O and 3 Au–Au. Its own record lists a doubt.", "r²SCAN+rVV10": 4.97, "RPBE": 3.04, "rev-vdW-DF2": 4.32}, {"member": "27.5 per nm², or 2 for each (1×1) cell of the unreconstructed face", "note": "Bonds cut: 4 Au–Au and 4 Au–O.", "r²SCAN+rVV10": 4.42, "RPBE": 2.93, "rev-vdW-DF2": 4.03}], "agreement": {"margin": 0.03, "all methods": {"on_each_member's_sign": {"agree": 8, "disagree": 0}, "on_each_pair's_order": {"agree": 18, "disagree": 6, "too_close_to_tell": 4}}, "RPBE against r²SCAN+rVV10": {"on_each_member's_sign": {"agree": 8, "disagree": 0}, "on_each_pair's_order": {"agree": 18, "disagree": 6, "too_close_to_tell": 4}, "mean_difference": -1.56, "mean_absolute_difference_as_percent_of_the_mean_size": 35.6, "mean_absolute_difference_in_changes_between_members_as_percent_of_their_mean_size": 69.4}, "rev-vdW-DF2 against r²SCAN+rVV10": {"on_each_member's_sign": {"agree": 8, "disagree": 0}, "on_each_pair's_order": {"agree": 23, "disagree": 2, "too_close_to_tell": 3}, "mean_difference": -0.519, "mean_absolute_difference_as_percent_of_the_mean_size": 11.8, "mean_absolute_difference_in_changes_between_members_as_percent_of_their_mean_size": 25.3}}}, {"quantity": "the energy to take off AuO(g), in eV", "methods_and_checks": ["r²SCAN+rVV10. Each value is one local removal from the lowest structure that a search found, with ligands from within 5 Å. What stays behind was only relaxed, so a value is an upper bound, and can jump by several eV between members with the atom that was within reach and how well its hole heals. All the methods share those structures, so their agreement doesn't make such a jump a trend in etching. None has been checked against a measurement. RPBE and rev-vdW-DF2 are single points on the r²SCAN+rVV10 structures and lattice, and of those only rev-vdW-DF2 has dispersion. The cell keeps the untreated lattice, so a modified layer can be strained. Energies have no zero-point, thermal or spin–orbit terms, and none is a barrier."], "members": [{"member": "1.1 per nm², or 1/12 for each (1×1) cell of the unreconstructed face", "note": "Bonds cut: 9 Au–Au and 3 Au–O. It had none of its 1 ligand, and took 1 from other atoms.", "r²SCAN+rVV10": 5.02, "RPBE": 3.03, "rev-vdW-DF2": 4.48}, {"member": "3.4 per nm², or 1/4 for each (1×1) cell of the unreconstructed face", "note": "Bonds cut: 3 Au–Au and 3 Au–O. It had 1 of its 1 ligand already.", "r²SCAN+rVV10": 4.61, "RPBE": 3.16, "rev-vdW-DF2": 4.19}, {"member": "4.6 per nm², or 1/3 for each (1×1) cell of the unreconstructed face", "note": "Bonds cut: 4 Au–Au and 3 Au–O. It had 1 of its 1 ligand already.", "r²SCAN+rVV10": 4.32, "RPBE": 2.5, "rev-vdW-DF2": 3.8}, {"member": "6.9 per nm², or 1/2 for each (1×1) cell of the unreconstructed face", "note": "Bonds cut: 8 Au–Au and 2 Au–O. It had 1 of its 1 ligand already.", "r²SCAN+rVV10": 4.73, "RPBE": 2.99, "rev-vdW-DF2": 4.27}, {"member": "10.3 per nm², or 3/4 for each (1×1) cell of the unreconstructed face", "note": "Bonds cut: 2 Au–Au and 3 Au–O. It had 1 of its 1 ligand already.", "r²SCAN+rVV10": 4.86, "RPBE": 3.31, "rev-vdW-DF2": 4.45}, {"member": "13.7 per nm², or 1 for each (1×1) cell of the unreconstructed face", "note": "Bonds cut: 3 Au–Au and 5 Au–O. It had 1 of its 1 ligand already.", "r²SCAN+rVV10": 5.24, "RPBE": 3.26, "rev-vdW-DF2": 4.6}, {"member": "20.6 per nm², or 3/2 for each (1×1) cell of the unreconstructed face", "note": "Bonds cut: 3 Au–Au and 3 Au–O. It had 1 of its 1 ligand already.", "r²SCAN+rVV10": 5.33, "RPBE": 3.56, "rev-vdW-DF2": 4.86}, {"member": "27.5 per nm², or 2 for each (1×1) cell of the unreconstructed face", "note": "Bonds cut: 4 Au–Au and 5 Au–O. It had 1 of its 1 ligand already.", "r²SCAN+rVV10": 5.21, "RPBE": 3.32, "rev-vdW-DF2": 4.84}], "agreement": {"margin": 0.03, "all methods": {"on_each_member's_sign": {"agree": 8, "disagree": 0}, "on_each_pair's_order": {"agree": 21, "disagree": 4, "too_close_to_tell": 3}}, "RPBE against r²SCAN+rVV10": {"on_each_member's_sign": {"agree": 8, "disagree": 0}, "on_each_pair's_order": {"agree": 22, "disagree": 4, "too_close_to_tell": 2}, "mean_difference": -1.77, "mean_absolute_difference_as_percent_of_the_mean_size": 36.1, "mean_absolute_difference_in_changes_between_members_as_percent_of_their_mean_size": 54.4}, "rev-vdW-DF2 against r²SCAN+rVV10": {"on_each_member's_sign": {"agree": 8, "disagree": 0}, "on_each_pair's_order": {"agree": 25, "disagree": 0, "too_close_to_tell": 3}, "mean_difference": -0.479, "mean_absolute_difference_as_percent_of_the_mean_size": 9.7, "mean_absolute_difference_in_changes_between_members_as_percent_of_their_mean_size": 24.1}}}]}